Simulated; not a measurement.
{"formula": "Ra2UPuO6", "space_group": "Fm-3m", "property": "relaxed structure and formation energy", "method": {"name": "r²SCAN+U (U = 1 eV on uranium and 1 eV on Pu)", "program": "dft", "known_error": "On 18 oxides and halides of Np and Pu in our tests, each left out of the fit of its elements' energies, it missed measured formation enthalpies by 0.04 eV per atom on average, but, partly against estimated enthalpies, it put some halides 0.05 to 0.27 too low."}, "notes": ["DFT took every step of the relaxation. No distortion of lower symmetry was looked for, except any that an order of spins or orbitals brings, so the crystal may be unstable against one.", "The values with spin–orbit coupling rest on a further run, with no atom moved and the spins started along c. All the others leave it out.", "The hull is built from a list of measured and predicted phases of these elements, in the same method. Most of those were relaxed by a learned potential and then loosely by DFT, which in a few left the potential's cell as it was.", "The energies of the metals with a U, and of O₂, F₂ and Cl₂, each have a shift that is fitted to measured formation enthalpies.", "The density takes Pu's mass number as 244.", "The formation energy is relative to bcc Ra, uranium's fitted energy, Pu's fitted energy and O₂'s fitted energy.", "Our list of phases has no other structure of this formula, so none was compared.", "Nearly all the compounds of Ra from which the hull is built are copies of like elements' compounds, so a missing competing phase is likelier than usual.", "The moments on uranium and plutonium are the spins alone, without the orbital moment, which opposes the spin and is usually as large or larger. The real moments on uranium and plutonium, and their order, may be quite different, or they may vanish. With five 5f electrons plutonium's real moment is about 1 μB at most, and with six it is zero, so a larger spin here doesn't mean a larger real moment.", "Its gap is called direct or indirect in the zone of the magnetic cell, which is twice as large as the crystal's primitive cell and folds its bands.", "The formation energy isn't corrected for spin–orbit coupling.", "In our tests on UO₂, CeO₂ and CeF₃, the gap in r²SCAN+U was about 1 to 3 eV too narrow (against the measured gaps in Chen and Kaltsoyannis, J. Phys. Chem. C 126, 11426, 2022; Lukens et al., Chemical Science, 2023; and Itoh et al., Journal of Luminescence, 2009).", "With spin–orbit coupling a gap in r²SCAN+U is usually too narrow, so it needn't be nearer the real one than the gap without.", "r²SCAN+U can choose the wrong magnetic order, or give one to a crystal that really has none."], "caution": "Some of these results are doubtful; see the notes after them.", "values": {"formation_energy_eV_per_atom": -3.398, "energy_above_hull_meV_per_atom": 0, "band_gap_eV": 1.58, "gap_is_direct": false, "least_direct_gap_eV": 1.6, "density_g_per_cm3": 9.52, "volume_Å3_per_atom": 17.97, "magnetic_order": "antiferromagnetic", "kind_of_order_is_decided_in_this_method": true, "net_moment_μB_per_formula_unit": 0.0, "band_gap_with_spin_orbit_eV": 1.15, "dimensions_of_bonding": 3, "is_polar": false, "nearest_neighbours_Å": {"U–O": 2.16, "Pu–O": 2.32, "Ra–O": 3.17}, "neighbours": {"Ra": "12 O at 3.17 Å [RaO₁₂ cuboctahedron]", "U": "6 O at 2.16 Å [UO₆ octahedron]", "Pu": "6 O at 2.32 Å [PuO₆ octahedron]", "O": "1 U at 2.16 Å, 1 Pu at 2.32 Å and 4 Ra at 3.17 Å"}, "shortest_distances_of_other_pairs_Å": {"Ra–U": 3.88, "Ra–Pu": 3.88}, "lowest_mixture_of_other_formulas": [{"formula": "RaPuO3", "space_group": "Imma", "share_of_atoms": 0.5, "formation_energy_eV_per_atom": -3.321, "structure_is_by_analogy": true}, {"formula": "RaUO3", "space_group": "Pnma", "share_of_atoms": 0.5, "formation_energy_eV_per_atom": -3.38, "structure_is_by_analogy": true}], "energy_above_that_mixture_meV_per_atom": -47}, "structure": {"cell": {"a": 8.958}, "sites": [["Ra", "8c", 0.25, 0.25, 0.25], ["U", "4a", 0, 0, 0], ["Pu", "4b", 0.5, 0.5, 0.5], ["O", "24e", 0.2407, 0, 0]], "relaxed_in": "r²SCAN+U (U = 1 eV on uranium and 1 eV on Pu)", "before_relaxation": {"source": "a guess, made by putting other elements into another crystal's structure, with its cell estimated from like compounds, by learned potentials and a fit to DFT's volumes", "left_out_as_compressed": true, "compared_with": "the relaxed cell, which is over 3% larger"}}, "notes_on_the_results": {"notes": ["Through its 12 O, Ra shares faces with 6 Ra, 4 U and 4 Pu, and corners with 12 Ra. Through its 6 O, U shares faces with 8 Ra, and corners with 6 Pu. Through its 6 O, Pu shares faces with 8 Ra, and corners with 6 U.", "The relaxed crystal is itself among the listed phases, one built by analogy with a form of Ba₂PaPuO₆.", "Radium, uranium and plutonium have no stable isotopes, so this crystal is radioactive.", "An order of the f orbitals strains the crystal by up to 0.3% and shifts atoms by up to 0.01 Å, which is averaged out in the structure that is given. Before that averaging, Pu has 6 O (4 at 2.31 and 2 at 2.34 Å).", "Occupations of the f shells' natural orbitals, out of 1 for each spin, with U = 1 eV on Pu and 1 eV on uranium: U, majority 1.00, 0.27, 0.23, 0.22, 0.09, 0.08 × 2 and minority 0.18 × 2, 0.17, 0.08 × 3, 0.00; Pu, majority 1.00, 0.99 × 3, 0.97, 0.09, 0.08 and minority 0.06 × 2, 0.05, 0.02 × 3, 0.00. These 5f orbitals are found without spin–orbit coupling, which would mix them, so the real states are combinations of them.", "The electrons with a U may settle in several states, and this is the lowest that a search found in this cell. The orbitals with a U have less symmetry than the starting structure, and the atoms were free to follow."]}, "run_times": {"relaxation_and_ground_state": ["r²SCAN+U single point, 15 runs (spin-polarised): from 14 s (10 atoms, 75 k-points, light settings) to 2.0 min (10 atoms, 4×4×4 k-mesh) on 4 vCPUs, summing to 13 min.", "r²SCAN+U search for the lowest filling of the orbitals, 3 runs (spin-polarised, light settings): from 38 s (20 atoms, 8 k-points) to 2.4 min (10 atoms, 16 k-points) on 4 vCPUs (Intel Xeon), summing to 5.2 min.", "r²SCAN+U relaxation, 3 runs (10 atoms, spin-polarised): from 1.9 min (75 k-points, 4 steps) to 3.0 min (75 k-points, 8 steps) on 4 vCPUs (Intel Xeon), summing to 7.7 min.", "r²SCAN+U relaxation, 2 runs (spin-polarised): 20 s (10 atoms, 6×6×6 k-mesh, 2 steps) and 3.6 min (20 atoms, 108 k-points, 4 steps) on 16 vCPUs (Intel Xeon).", "r²SCAN+U single point with band energies, 3 runs (20 atoms, spin-polarised): from 43 s (3×3×3 k-mesh, bands at 12 k-points) to 1.8 min (108 k-points, bands at 59 k-points) on 16 vCPUs (Intel Xeon), summing to 3.9 min.", "r²SCAN+U+SOC single point with band energies, 2 runs (20 atoms, 3×3×3 k-mesh): 5.3 min (bands at 12 k-points) and 15 min (with a search for the band edges over many further k-points) on 16 vCPUs (Intel Xeon).", "Together these used 9.3 vCPU-hours."]}}